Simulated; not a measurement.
{"formula": "Sc4ZrSb5", "space_group": "Immm", "property": "Bader charges", "method": {"name": "r²SCAN+rVV10, with Bader's analysis of the density", "program": "our DFT code", "known_error": "In our tests on over 100 crystals, our DFT code's and VASP's mean charges of an element differed by 0.01 e in the median, and by about 0.3 e at most, in perchlorates, where our DFT code's match a calculation with all the electrons."}, "notes": ["Sites are numbered by element in the order of the structure's list, and are given only where an element's atoms differ by 0.05 e or more.", "A Bader charge is not an oxidation state: in a salt it's usually smaller, and in an alloy it also counts how the atoms share the space.", "Our own script averages the atoms' charges, and gives any maximum of the density on a bond between two like atoms of a non-metal or metalloid to those atoms.", "Electrons between the atoms, as in an electride, count as an atom's unless the density has a maximum there.", "The values leave out spin–orbit coupling."], "structure": {"cell": {"a": 4.13, "b": 5.841, "c": 20.702}, "sites": [["Sc", "4i", 0, 0, 0.2001], ["Sc", "4i", 0, 0, 0.3996], ["Zr", "2a", 0, 0, 0], ["Sb", "2d", 0.5, 0, 0.5], ["Sb", "4j", 0.5, 0, 0.1004], ["Sb", "4j", 0.5, 0, 0.3002]], "relaxed_in": "r²SCAN+rVV10", "starting_structure": "a calculated one from the Alexandria database"}, "values": {"mean_charges_e": {"Sc": 1.57, "Zr": 1.56, "Sb": -1.57}, "charges_of_unlike_sites_e": {"Sb1": -1.55, "Sb2": -1.54, "Sb3": -1.6}, "mean_basin_volumes_Å3": {"Sc": 12.2, "Zr": 16.2, "Sb": 37.0}}, "ground_state": {"method": "r²SCAN+rVV10", "program": "our DFT code", "energy_above_hull_meV_per_atom": 12, "magnetic_order": "none"}, "run_times": {"this_property": ["Our DFT code, r²SCAN+rVV10 single point with Bader charges (10 atoms, 392 k-points): 13 s on 16 vCPUs (AMD EPYC)."]}}